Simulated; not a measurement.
{"formula": "In4I3Br", "space_group": "P2/c", "property": "orbital make-up of the electronic states", "method": {"name": "r²SCAN+rVV10, with Löwdin's projections of the states", "program": "our DFT code", "known_error": "In our tests on 61 crystals, our DFT code and VASP agreed within 0.05 eV on a centre and 1 point on a share nine times in ten, but another choice of orbitals often changes a share by 10 to 60% of itself, and typically moves a centre by 0.1 eV, or by 0.3 for an early metal's d and 0.7 for a metal's p."}, "notes": ["Our DFT code projects the states on free atoms' orbitals, made orthogonal by Löwdin's method, and our own script averages over energy, so counts and shares are approximate.", "A shell's centre is the mean energy of the middle 80% of its filled states, over all its element's atoms, and its marks are the means around their 10% and 90% points. Its count includes its share of the bonds, so a formally empty shell has one too.", "Energies are from the valence-band top, and states are counted down to −17 eV. A shell may have gaps between its marks, so its centre is a mean and needn't be a level. Weight in a distant band can pull a mark far out, and the centre too.", "The shares of the highest filled and the lowest empty state are means over any states that are degenerate with them. Those within 0.3 eV can differ, since a flatter band nearby can outweigh that state.", "The rest of the states lies in shells that aren't named, such as most elements' outer s, or in no orbital, as between the atoms.", "These states are calculated without spin–orbit coupling, which would split Br 4p, I 5p and In 5p.", "The remaining notes are on the crystal's structure and ground state.", "The gap of a halide in r²SCAN+rVV10 is typically 25 to 35% too narrow, by our tests."], "caution": "The crystal's structure or ground state is in some doubt; see the notes after the results.", "structure": {"cell": {"a": 8.106, "b": 10.66, "c": 7.392, "beta": 115.61}, "sites": [["In", "4g", 0.2836, 0.1463, 0.0608], ["In", "4g", 0.2331, 0.3629, 0.433], ["I", "2e", 0, 0.0503, 0.25], ["I", "2e", 0, 0.6442, 0.25], ["I", "2f", 0.5, 0.8581, 0.25], ["Br", "2f", 0.5, 0.4669, 0.25]], "relaxed_in": "r²SCAN+rVV10", "starting_structure": "a calculated one from the Alexandria database"}, "values": {"filled_shells": {"In 5s": {"electrons_per_atom": 1.8, "centre_eV": -3.46, "lower_mark_eV": -5.7, "upper_mark_eV": -0.7}, "In 5p": {"electrons_per_atom": 1.1, "centre_eV": null, "lower_mark_eV": null, "upper_mark_eV": -1.5}, "I 5p": {"electrons_per_atom": 5.2, "centre_eV": -2.69, "lower_mark_eV": -4.8, "upper_mark_eV": -1.1}, "Br 4p": {"electrons_per_atom": 5.3, "centre_eV": -3.28, "lower_mark_eV": -5.2, "upper_mark_eV": -1.6}}, "shares_within_0.3_eV_of_the_valence_band_top_percent": {"In 5s": 49, "I 5p": 43, "In 5p": 4, "Br 4p": 2, "the rest": 2}, "shares_within_0.3_eV_of_the_conduction_band_bottom_percent": {"In 5p": 78, "In 5s": 5, "I 5p": 5, "Br 4p": 1, "the rest": 11}, "shares_of_the_highest_filled_state_percent": {"In 5s": 48, "I 5p": 48, "In 5p": 2, "Br 4p": 1, "the rest": 1}, "shares_of_the_lowest_empty_state_percent": {"In 5p": 83, "In 5s": 3, "I 5p": 1, "the rest": 13}}, "ground_state": {"method": "r²SCAN+rVV10", "program": "our DFT code", "energy_above_hull_meV_per_atom": 35, "magnetic_order": "none"}, "notes_on_the_results": {"notes": ["Part of In 5p lies far down, among the s bands, which pull its lower mark down to −13.0 eV, and can pull its centre too, which comes out at −4.28 eV, so neither is given as a value.", "The remaining notes are on the crystal's structure and ground state.", "The crystal's relaxation moved far from the starting structure."]}, "run_times": {"this_property": ["Our DFT code, r²SCAN+rVV10 single point with density of states (16 atoms, 48 k-points, 432-point k-mesh for the density of states): 2.9 min on 16 vCPUs (Intel Xeon)."]}}